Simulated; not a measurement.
{"film": "amorphous LaAlO₃", "gas": "N₂", "method": "Plane-wave PAW DFT in VASP 6.6.1, at Γ, in fixed periodic cells with one neutral molecule or atom of the gas. The learned potential PET-MAD-S 1.6, with D3, proposed the sites and paths, and chose the optimiser's steps. Any structure here was then relaxed on r²SCAN+rVV10's own forces, with a cutoff of 400 eV and VASP's standard PAW datasets for most non-metals. Those settings also gave the vibrations, and leave multiple bonds such as N₂'s about 1% too long. Energies are single points at those structures, with more accurate datasets and a cutoff of 600 eV, in r²SCAN+rVV10, rev-vdW-DF2, PBE0-D3(BJ) and r²SCAN. The last lacks long-range dispersion, and any of them may prefer another site or path than the first's. Spin is assumed to be absent. Energies have no zero-point or thermal term, unless they say so.", "cells": "The film is modelled by 6 periodic cells, with no surface, which were chosen from 8 for a low energy and a wide gap. First the learned potential PET-MAD-S 1.6 quenched them from the melt at a median of about 60 K/ps, with springs to keep hot anions from pairing. r²SCAN, in an earlier build of our DFT code, then aged each by keeping whichever of over 100 local disturbances lowered it, and r²SCAN+rVV10 relaxed it to zero stress. This case tried 5 of them, with their atoms relaxed again in VASP.", "check_against_measurements": "This case has no verdict of its own. r²SCAN+rVV10's medians, with zero-point energy, were compared with measurements by marks that were set beforehand. For He, Ne, H₂, O₂, Ar and N₂ in plain, melt-quenched amorphous SiO₂ they're 0.07 eV from silica glass's heats of solution on average, and five bind too strongly. That passes the mark of 0.1 eV, but is 64% of their mean size, so it shows little more than that they're small. SiO₂ of ordinary density that was built by bond switching does the same.", "known_errors": "These are in r²SCAN+rVV10, with percentages of the values' mean size. A case's cells scatter by 0.12 eV (33%) on average, as a standard deviation, so a median of five is itself rough. In cells of 22 films, nearly all of light elements, eight k-points, relaxing at the final settings, or single points in a second code (our DFT code) each moved the value by at most 0.006 eV (under 2%) on average, as did eight copies of the cell with one molecule, in the learned potential. A harder search from another seed found a site more than 0.05 eV lower in 1 of 30 cells, by 0.38 eV (57% of that one).", "film_alone": {"atoms_in_a_cell": {"Al": 21, "La": 21, "O": 63}, "density_g_per_cm3": 4.96, "median_gap_at_Γ_eV": {"r²SCAN+rVV10": 4.14, "rev-vdW-DF2": 3.63, "PBE0-D3(BJ)": 6.0, "r²SCAN": 4.22}}, "definitions": "A cell's energy of solution is that of moving one molecule or atom from the vacuum to the lowest site found in that cell, and is negative where it binds. The gas has to stay whole, with no new covalent bond, though it may bind to a metal's ion, and H₂O, NH₃, HF and H₂ to any cation. The potential relaxed it from dozens of starts in each cell, and r²SCAN+rVV10 from the lowest few of those. A real film also has rare sites that cells so small lack, which could hold the first of a gas more tightly. The gas's vibrations are harmonic, with the film held. One whose force constant is negative or under 0.05 eV/Å² is listed as soft, and is raised to that wherever it's used. The film's strain energy is that of its atoms as they stand, with the gas taken away, minus the relaxed film's. Two of the film's atoms count as bonded up to 0.33 Å beyond their covalent radii's sum, but not a metal to a metal, Si or Ge, nor two cations that only share an edge. A bond is listed as broken or made only if their distance also changes by more than 0.5 Å.", "cells_with_a_value": 5, "free_gas_in_r²SCAN+rVV10": {"bonds_Å": [1.111], "wavenumbers_per_cm": [2500]}, "median_energy_of_solution_eV": {"r²SCAN+rVV10": 0.6, "rev-vdW-DF2": 0.69, "PBE0-D3(BJ)": 0.63, "r²SCAN": 0.93}, "methods_with_dispersion_agree": {"on_the_sign": true, "spread_eV": 0.09, "as_a_percent_of_r²SCAN+rVV10's": 15}, "r²SCAN+rVV10's_median_with_the_gas's_zero-point_energy_eV": 0.66, "by_cell": {"cell 1": {"energy_above_the_free_gas_eV": {"r²SCAN+rVV10": 1.03, "rev-vdW-DF2": 1.21, "PBE0-D3(BJ)": 1.1, "r²SCAN": 1.36}, "r²SCAN+rVV10": {"zero-point_energy_above_the_free_gas's_eV": 0.07, "gas's_wavenumbers_per_cm": [120, 200, 260, 300, 340, 2410], "gas's_bonds_Å": [1.118], "nearest_contacts_Å": "N···O 2.57, N···O 2.62, N···O 2.64, N···O 2.66, N···O 2.66, N···O 2.66", "gas's_Bader_charge": -0.15, "from_its_centre_to_the_untouched_film's_nearest_atom_Å": 2.43, "film's_largest_move_Å": "O 0.92", "film's_strain_energy_eV": 0.43, "part_of_that_which_stays_once_the_film_is_relaxed_without_the_gas_eV": 0.04, "film's_bonds_changed": {"broken": {"La–O": 2}, "made": {"La–O": 2}}, "gas's_atoms_from_its_centre_Å": "N 0.45 0.29 -0.17; N -0.45 -0.29 0.17", "film's_atoms_within_4_Å_of_that_centre": "O -2.09 1.65 -0.17; O 1.26 -1.95 1.34; O 0.40 -0.19 -2.76; O 0.00 2.75 0.73; O -0.95 -2.13 -1.62; O 1.91 0.74 2.01; La 1.54 -2.02 -1.43; O -1.21 0.79 2.56; Al -1.51 2.11 1.40; Al 2.58 -0.83 1.52; Al -0.93 2.75 -1.11; Al 0.50 0.82 3.11; Al -1.19 -0.95 -2.88; O 3.19 -0.84 -0.15; O 0.81 2.67 -1.89; La -3.38 -0.39 -0.26; Al 1.21 1.35 -3.05; La 2.41 2.72 0.65; O -2.69 -0.11 -2.58; Al -1.45 -3.44 -0.51; Al 0.45 -3.32 1.96"}}, "cell 2": {"energy_above_the_free_gas_eV": {"r²SCAN+rVV10": 0.6, "rev-vdW-DF2": 0.74, "PBE0-D3(BJ)": 0.61, "r²SCAN": 0.93}, "r²SCAN+rVV10": {"zero-point_energy_above_the_free_gas's_eV": 0.06, "gas's_wavenumbers_per_cm": [120, 160, 200, 210, 230, 2470], "gas's_bonds_Å": [1.112], "nearest_contacts_Å": "N···O 2.63, N···O 2.68, N···O 2.70, N···La 2.76, N···La 2.88, N···O 3.08", "gas's_Bader_charge": -0.09, "from_its_centre_to_the_untouched_film's_nearest_atom_Å": 1.9, "film's_largest_move_Å": "La 1.73", "film's_strain_energy_eV": 0.84, "part_of_that_which_stays_once_the_film_is_relaxed_without_the_gas_eV": 0.73, "film's_bonds_changed": {"broken": {"La–O": 8}, "made": {"La–O": 8}}, "gas's_atoms_from_its_centre_Å": "N -0.10 -0.55 -0.03; N 0.10 0.55 0.03", "film's_atoms_within_4_Å_of_that_centre": "O 2.36 0.36 -1.43; O 0.10 -1.46 2.43; O -2.18 1.93 -0.23; O 2.50 0.35 1.94; La -3.10 -0.33 -0.96; La -0.40 3.25 -0.22; O -2.85 -0.83 1.43; O -1.60 -0.13 -2.89; Al 1.77 -1.07 2.64; La 0.55 -3.31 0.47; O 1.57 -2.52 -1.72; O -0.18 2.37 -2.61; Al 2.81 -1.29 -1.83; O -1.13 -3.30 -1.09; O -1.54 1.70 2.85; La -0.38 -2.20 -3.14; Al -0.59 1.04 -3.68; Al -2.73 0.35 2.74"}}, "cell 3": {"energy_above_the_free_gas_eV": {"r²SCAN+rVV10": 0.61, "rev-vdW-DF2": 0.62, "PBE0-D3(BJ)": 0.66, "r²SCAN": 0.95}, "r²SCAN+rVV10": {"zero-point_energy_above_the_free_gas's_eV": 0.06, "gas's_wavenumbers_per_cm": [150, 180, 200, 200, 310, 2450], "gas's_bonds_Å": [1.113], "nearest_contacts_Å": "N···Al 2.25, N···O 2.46, N···O 2.60, N···O 2.70, N···O 2.78, N···O 2.82", "gas's_Bader_charge": -0.13, "from_its_centre_to_the_untouched_film's_nearest_atom_Å": 2.39, "film's_largest_move_Å": "O 2.03", "film's_strain_energy_eV": 0.47, "part_of_that_which_stays_once_the_film_is_relaxed_without_the_gas_eV": 0.18, "film's_bonds_changed": {"broken": {"La–O": 6}, "made": {"Al–O": 1, "La–O": 5}}, "gas's_atoms_from_its_centre_Å": "N 0.04 -0.26 -0.49; N -0.04 0.26 0.49", "film's_atoms_within_4_Å_of_that_centre": "O 1.61 2.00 -0.52; O -2.09 -0.58 -1.69; Al -0.52 -0.88 -2.58; O 2.31 -1.48 0.94; O -2.60 -0.77 1.06; O -0.41 -2.90 -0.18; O -2.01 2.26 -1.23; Al -2.17 0.37 2.42; O -0.74 -0.34 3.18; O 1.26 -0.88 -2.91; La 3.32 0.53 0.29; O -1.97 2.02 1.85; La -0.95 -2.58 1.96; La 2.19 -2.45 -1.19; O -0.77 0.72 -3.35; Al 1.13 3.37 0.40; Al -3.54 -0.23 -0.54; Al -2.80 2.47 0.37; Al -2.46 1.14 -2.62; O 0.82 3.18 2.09; La 1.90 2.01 -2.82"}}, "cell 4": {"energy_above_the_free_gas_eV": {"r²SCAN+rVV10": 0.57, "rev-vdW-DF2": 0.69, "PBE0-D3(BJ)": 0.63, "r²SCAN": 0.9}, "r²SCAN+rVV10": {"zero-point_energy_above_the_free_gas's_eV": 0.06, "gas's_wavenumbers_per_cm": [110, 170, 190, 210, 250, 2460], "gas's_bonds_Å": [1.113], "nearest_contacts_Å": "N···O 2.54, N···La 2.70, N···O 2.73, N···O 2.73, N···O 2.80, N···O 2.81", "gas's_Bader_charge": -0.1, "from_its_centre_to_the_untouched_film's_nearest_atom_Å": 2.5, "film's_largest_move_Å": "O 0.28", "film's_strain_energy_eV": 0.27, "film's_bonds_changed": "none", "gas's_atoms_from_its_centre_Å": "N -0.08 -0.26 0.49; N 0.08 0.26 -0.49", "film's_atoms_within_4_Å_of_that_centre": "O -2.16 1.45 -0.46; O -0.64 -2.27 -1.27; O 2.25 -1.52 -0.17; O 2.07 1.82 0.74; Al 1.03 -2.62 -0.82; La -0.49 2.98 0.18; O -1.62 0.78 2.59; La -0.65 -1.14 2.97; O 1.92 1.74 -2.29; La -2.85 -0.77 -1.86; O 1.67 -0.89 3.09; La 2.60 -0.52 -2.59; Al 2.71 2.40 -0.83; La 3.49 -0.18 1.37; O 0.35 -0.53 -3.85; O -2.17 -2.80 1.74"}}, "cell 5": {"energy_above_the_free_gas_eV": {"r²SCAN+rVV10": 0.36, "rev-vdW-DF2": 0.49, "PBE0-D3(BJ)": 0.51, "r²SCAN": 0.69}, "r²SCAN+rVV10": {"zero-point_energy_above_the_free_gas's_eV": 0.05, "gas's_wavenumbers_per_cm": [100, 170, 190, 220, 270, 2420], "gas's_bonds_Å": [1.116], "nearest_contacts_Å": "N···O 2.69, N···O 2.69, N···La 2.72, N···La 2.86, N···O 2.92, N···O 2.93", "gas's_Bader_charge": -0.13, "from_its_centre_to_the_untouched_film's_nearest_atom_Å": 2.17, "film's_largest_move_Å": "O 1.31", "film's_strain_energy_eV": 0.28, "film's_bonds_changed": {"broken": {"Al–O": 2, "La–O": 3}, "made": {"La–O": 3}}, "gas's_atoms_from_its_centre_Å": "N -0.42 -0.11 -0.35; N 0.42 0.11 0.35", "film's_atoms_within_4_Å_of_that_centre": "O 1.73 -2.12 -0.36; O -1.45 2.47 0.66; O -0.06 -0.45 2.94; La 0.76 1.92 -2.16; Al 0.20 -3.03 -0.46; O -0.88 -2.79 1.02; La -2.02 0.92 2.21; O 1.81 -0.10 -2.68; La 2.27 0.43 2.32; O -0.75 -2.58 -1.88; O -3.12 -0.67 0.91; La -2.86 -1.27 -1.26; O 3.25 0.85 0.38; O -2.67 1.19 -1.75; Al -0.24 -2.18 2.68; Al 2.47 -1.58 -1.90; Al -2.28 2.67 -0.84; O 1.67 3.45 -0.67"}}}, "notes_on_the_results": {"doubts": ["At cell 5's lowest site, the film has settled 0.10 eV below its first form, even with the gas taken out, so that energy counts from the settled film."]}, "run_times": ["r²SCAN+rVV10 relaxation and vibrations of the free gas, in VASP (2 atoms): 443 s on 16 vCPUs (Intel Xeon).", "single points in r²SCAN+rVV10, then rev-vdW-DF2, then r²SCAN, then PBE0-D3(BJ), in VASP, 17 runs (2 to 107 atoms): 156 to 11,619 s each on 16 vCPUs (AMD EPYC, Intel Xeon).", "r²SCAN+rVV10 relaxation of the film alone, in VASP, 13 runs (105 atoms): 484 to 8,037 s each on 16 vCPUs (AMD EPYC, Intel Xeon).", "the search for sites and paths with the learned potential PET-MAD-S 1.6, 5 runs (107 atoms): 8,764 to 11,653 s each on 16 vCPUs (AMD EPYC).", "r²SCAN+rVV10 relaxation of the gas at a site, in VASP, 11 runs (107 atoms): 549 to 1,716 s each on 16 vCPUs (AMD EPYC, Intel Xeon).", "r²SCAN+rVV10 search for the saddle at a top, in VASP, 25 runs (107 atoms): 861 to 6,922 s each on 16 vCPUs (AMD EPYC, Intel Xeon).", "r²SCAN+rVV10 relaxations from both sides of the highest top, in VASP, 5 runs (107 atoms): 2,540 to 23,193 s each on 16 vCPUs (AMD EPYC).", "single points in r²SCAN+rVV10, in VASP, 10 runs (105 atoms): 708 to 3,371 s each on 16 vCPUs (AMD EPYC, Intel Xeon).", "r²SCAN+rVV10 vibrations of the gas in the held film, in VASP, 10 runs (107 atoms): 1,448 to 2,795 s each on 16 vCPUs (AMD EPYC, Intel Xeon).", "a search for the saddle at a top, in VASP, with no result as it passed its time limit: 28,804 s on 16 vCPUs (Intel Xeon).", "r²SCAN+rVV10 search for the saddle at a top, in VASP (107 atoms): 34,398 s on 32 vCPUs (Intel Xeon).", "a relaxation of the film alone, in VASP, with no result as it passed its time limit: 21,604 s on 16 vCPUs (Intel Xeon).", "r²SCAN+rVV10 relaxation of the film alone, in VASP (105 atoms): 6,312 s on 32 vCPUs (AMD EPYC)."]}